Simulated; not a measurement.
{"formula": "LaAg2F8", "space_group": "I422", "property": "phonon spectrum", "method": {"name": "harmonic phonons by finite displacements in r²SCAN", "program": "Our DFT code for the forces and phonopy 4.13 for the interpolation, with our own scripts for the force constants and sums", "known_error": "In our tests of r²SCAN, 11 of 136 crystals with a measured structure had an imaginary mode, and in 7 crystals whose lowest mode was at 20i to 73i cm⁻¹, VASP's lay within 9 cm⁻¹ of it."}, "notes": ["The force constants are from frozen waves at 4 distinct wavevectors, on a superlattice that is at least 11 Å across.", "The electrons are smeared by 0.15 eV, which weakens any anomaly that comes from the Fermi surface.", "The zone's boundary is listed only where a wave doubles the cell.", "The k-points can move a metal's low modes far: in our tests a denser mesh raised one by half in one metal, and made a large imaginary one real in another.", "The spectrum is that of this magnetic state, and weak moments that the real metal lacks could hide an instability.", "The dispersion's lines are in the reciprocal axes of the conventional cell, and run from Γ up to the wave that doubles the primitive cell. A point with * is interpolated, which is least sure for the lowest branches, and can make a real mode imaginary.", "A negative frequency is an imaginary one.", "Wavevectors q are in the reciprocal axes of the conventional cell.", "The remaining notes are on the crystal's structure and ground state.", "Without a U, r²SCAN can turn an insulating oxide or halide with moments into a metal.", "r²SCAN can give a metal moments that are too large, or that the real one lacks, and can choose the wrong order."], "caution": "Some of these results are doubtful; see the notes after them.", "structure": {"cell": {"a": 5.62, "c": 11.165}, "sites": [["Ag", "4d", 0, 0.5, 0.25], ["La", "2a", 0, 0, 0], ["F", "16k", 0.1709, 0.3073, 0.8738]], "relaxed_in": "r²SCAN", "starting_structure": "a calculated one from the Alexandria database"}, "values": {"has_imaginary_modes": true, "most_imaginary_frequency_cm-1": -186, "most_imaginary_at": "q = (0, 0, 1)", "highest_frequency_cm-1": 562, "optical_frequencies_at_gamma_cm-1": [-67, 38, 56, 56, 99, 99, 136, 136, 141, 171, 173, 173, 180, 188, 197, 229, 241, 241, 257, 261, 261, 269, 285, 390, 390, 476, 478, 483, 483, 499], "frequencies_at_zone_boundary_cm-1": {"q = (0, 0, 1)": [-186, 22, 22, 43, 73, 73, 74, 91, 91, 100, 113, 113, 176, 176, 179, 182, 185, 197, 211, 212, 247, 247, 260, 260, 261, 289, 305, 385, 385, 489, 490, 490, 562], "q = (1/2, 0, 1/2)": [27, 38, 40, 56, 58, 71, 82, 88, 91, 105, 113, 128, 145, 172, 181, 190, 199, 213, 220, 225, 227, 241, 252, 255, 273, 316, 318, 390, 406, 480, 480, 494, 532], "q = (1/2, 1/2, 0)": [40, 48, 48, 64, 67, 71, 86, 89, 94, 104, 107, 124, 144, 171, 176, 191, 192, 208, 223, 225, 241, 247, 255, 258, 269, 275, 313, 376, 425, 479, 480, 489, 529]}, "dispersion_cm-1": {"(ζ, 0, 0)": {"ζ = 0": [-67, 0, 0, 0, 38, 56, 56, 99, 99, 136, 136, 141, 171, 173, 173, 180, 188, 197, 229, 241, 241, 257, 261, 261, 269, 285, 390, 390, 476, 478, 483, 483, 499], "ζ = 1/2*": [29, 42, 46, 53, 64, 75, 77, 87, 88, 108, 114, 126, 144, 173, 182, 191, 201, 209, 217, 222, 229, 246, 248, 255, 277, 300, 335, 391, 399, 480, 487, 489, 532], "ζ = 1": [-186, 22, 22, 43, 73, 73, 74, 91, 91, 100, 113, 113, 176, 176, 179, 182, 185, 197, 211, 212, 247, 247, 260, 260, 261, 289, 305, 385, 385, 489, 490, 490, 562]}, "(ζ, ζ, 0)": {"ζ = 0": [-67, 0, 0, 0, 38, 56, 56, 99, 99, 136, 136, 141, 171, 173, 173, 180, 188, 197, 229, 241, 241, 257, 261, 261, 269, 285, 390, 390, 476, 478, 483, 483, 499], "ζ = 1/4*": [-30, 25, 42, 48, 56, 71, 74, 90, 95, 113, 129, 142, 161, 167, 184, 185, 196, 210, 217, 231, 241, 247, 251, 263, 274, 288, 365, 384, 425, 476, 480, 484, 525], "ζ = 1/2": [40, 48, 48, 64, 67, 71, 86, 89, 94, 104, 107, 124, 144, 171, 176, 191, 192, 208, 223, 225, 241, 247, 255, 258, 269, 275, 313, 376, 425, 479, 480, 489, 529]}, "(0, 0, ζ)": {"ζ = 0": [-67, 0, 0, 0, 38, 56, 56, 99, 99, 136, 136, 141, 171, 173, 173, 180, 188, 197, 229, 241, 241, 257, 261, 261, 269, 285, 390, 390, 476, 478, 483, 483, 499], "ζ = 1/2*": [-143, 18, 23, 44, 48, 56, 71, 96, 99, 123, 125, 126, 173, 175, 176, 176, 194, 195, 225, 239, 241, 252, 255, 263, 264, 285, 370, 380, 394, 483, 483, 490, 549], "ζ = 1": [-186, 22, 22, 43, 73, 73, 74, 91, 91, 100, 113, 113, 176, 176, 179, 182, 185, 197, 211, 212, 247, 247, 260, 260, 261, 289, 305, 385, 385, 489, 490, 490, 562]}}, "density_of_states": {"bin_width_cm-1": 40, "percent_of_modes": [4, 13, 13, 6, 13, 11, 13, 4, 1, 4, 2, 2, 7, 3, 0], "percent_imaginary": 2.3}, "mean_frequency_cm-1": null, "zero_point_energy_meV_per_atom": null, "vibrational_entropy_J_per_K_mol_atoms": null, "isochoric_heat_capacity_J_per_K_mol_atoms": null}, "ground_state": {"method": "r²SCAN", "program": "our DFT code", "energy_above_hull_meV_per_atom": 75, "magnetic_order": "ferromagnetic", "kind_of_order_is_decided_in_this_method": false}, "notes_on_the_results": {"notes": ["The imaginary modes weren't calculated again with more k-points, although too few can make one where the bands are steep.", "There are imaginary modes at 2 of the 4 wavevectors that were calculated. The lowest calculated mode is 186i cm⁻¹ at the zone-boundary point q = (0, 0, 1). It has 100% of its kinetic energy on F. F moves furthest. So in r²SCAN the crystal would distort at 0 K, but that functional can invent such a mode in a magnetic metal. In our test it gave a stable ferromagnet (hcp Co) a mode of about 250i cm⁻¹ in two codes, where PBEsol has a real one at 266 cm⁻¹.", "The sums over the modes don't count as values, since they need every mode to be real. With every imaginary mode, which is 2.3% of all, taken as a real one of the same size, the sums over the zone give a mean frequency of 217 cm⁻¹, a zero-point energy of 40.3 meV per atom, and at 298 K an entropy of 31.8 and a heat capacity of 22.2 J/(K·mol of atoms).", "It's calculated as a metal, without LO–TO splitting, so if the real crystal has a gap, the top of each band of modes may be too low.", "The forces are those of its calculated ferromagnetic order at 0 K.", "The remaining notes are on the crystal's structure and ground state.", "The magnetic order is undecided, since the lowest states are too close to rank with confidence.", "The ground state's Fermi level lies about 0.2 eV above a gap of about 1.0 eV, with 1 electron between them for every 11 atoms, and about 0.1 eV below a gap of about 0.4 eV, with 1 hole between them for every 11 atoms."]}, "run_times": {"this_property": ["Our DFT code, r²SCAN single point, 42 runs (spin-polarised): from 18 s (11 atoms, 8×8×8 k-mesh) to 4.8 min (22 atoms, 256 k-points) on 16 vCPUs, summing to 92 min.", "phonopy, phonon spectrum and thermal properties from given force constants (11 atoms): 2 s on 4 vCPUs (AMD EPYC).", "phonopy, phonon density of states from given force constants (11 atoms): 2 s on 4 vCPUs (AMD EPYC).", "phonopy, phonon dispersion from given force constants (11 atoms): 2 s on 4 vCPUs (AMD EPYC).", "Together these used 24 vCPU-hours."]}}